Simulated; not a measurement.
{"formula": "NiPt9In2", "space_group": "P4/mmm", "property": "relaxed structure and formation energy", "method": {"name": "r²SCAN", "program": "our DFT code", "known_error": "On magnetic metals in our tests, it missed measured formation enthalpies by 0.08 eV per atom and volumes by 2% on average. Its competing phases and elements may have used any of our builds. Put on one zero, their energies agreed within 0.13 meV per atom in nine of ten, but about one magnetic run in fifty ended in another state."}, "notes": ["A learned potential took the relaxation's first steps, and DFT finished it. No distortion of lower symmetry was looked for, except any that an order of spins or orbitals brings, so the crystal may be unstable against one.", "The values with spin–orbit coupling rest on a further run, with no atom moved and the spins started along c. All the others leave it out. In our tests on six compounds, our DFT code and VASP differed by 0.01 eV per atom on average in the coupling's effect on the formation energy.", "The hull is built from a list of measured and predicted phases of these elements, in the same method. Most of those were relaxed by a learned potential and then loosely by DFT, which in a few left the potential's cell as it was.", "In our tests the cohesive energies of 22 transition metals missed by 0.4 eV per atom on average, and a compound carries its elements' errors in proportion.", "The states at the Fermi level are averaged over about 0.1 eV.", "A label such as Pt1 counts that element's sites, in the structure's order.", "The formation energy is relative to ferromagnetic fcc Ni, fcc Pt and tetragonal In.", "Our list of phases has no other structure of this formula, so none was compared.", "r²SCAN can give a metal moments that are too large, or that the real one lacks, and can choose the wrong order."], "caution": "Some of these results are doubtful; see the notes after them.", "values": {"formation_energy_eV_per_atom": -0.3, "energy_above_hull_meV_per_atom": 22, "cohesive_energy_eV_per_atom": 5.35, "band_gap_eV": 0.0, "states_at_fermi_level_per_eV_per_atom": 0.82, "unenhanced_sommerfeld_coefficient_mJ_per_K2_per_mol_of_atoms": 1.94, "density_g_per_cm3": 18.13, "volume_Å3_per_atom": 15.6, "magnetic_order": "antiferromagnetic", "kind_of_order_is_decided_in_this_method": true, "net_moment_μB_per_formula_unit": 0.0, "formation_energy_with_spin_orbit_eV_per_atom": -0.272, "band_gap_with_spin_orbit_eV": 0.0, "states_at_fermi_level_with_spin_orbit_per_eV_per_atom": 0.88, "dimensions_of_bonding": 3, "is_polar": false, "nearest_neighbours_Å": {"Ni–Pt": 2.71, "Pt–Pt": 2.71, "Pt–In": 2.81}, "neighbours": {"Ni": "12 Pt (8 at 2.71 and 4 at 2.81 Å) [cuboctahedron]", "Pt1": "8 Pt at 2.71 Å and 4 Ni at 2.81 Å [cuboctahedron]", "Pt2": "8 Pt (4 at 2.81 and 4 at 2.84 Å) and 4 In at 2.84 Å [cuboctahedron]", "Pt3": "4 In at 2.81 Å and 8 Pt (4 at 2.84 and 4 at 2.85 Å) [cuboctahedron]", "Pt4": "2 Ni at 2.71 Å, 8 Pt (2 at 2.71, 4 at 2.81 and 2 at 2.85 Å) and 2 In at 2.85 Å [cuboctahedron]", "In": "12 Pt (4 at 2.81, 4 at 2.84 and 4 at 2.85 Å) [cuboctahedron]"}, "shortest_distances_of_other_pairs_Å": {"Ni–In": 3.89, "Ni–Ni": 3.98, "In–In": 3.98}, "lowest_mixture_of_other_formulas": [{"formula": "Pt3In", "space_group": "Pm-3m", "share_of_atoms": 0.667, "formation_energy_eV_per_atom": -0.433, "structure_is_from": "the Materials Project"}, {"formula": "Ni2Pt7", "space_group": "P-31m", "share_of_atoms": 0.25, "formation_energy_eV_per_atom": -0.093, "structure_is_from": "Alexandria"}, {"formula": "NiPt2", "space_group": "I4/mmm", "share_of_atoms": 0.083, "formation_energy_eV_per_atom": -0.125, "structure_is_from": "Alexandria"}], "energy_above_that_mixture_meV_per_atom": 22}, "structure": {"cell": {"a": 3.975, "c": 11.845}, "sites": [["Ni", "1a", 0, 0, 0], ["Pt", "1c", 0.5, 0.5, 0], ["Pt", "2e", 0, 0.5, 0.5], ["Pt", "2h", 0.5, 0.5, 0.3283], ["Pt", "4i", 0, 0.5, 0.156], ["In", "2g", 0, 0, 0.3285]], "relaxed_in": "r²SCAN", "before_relaxation": {"source": "a calculated one from the Alexandria database", "space_group": "P4/mmm", "cell": {"a": 4.009, "c": 11.947}, "sites": [["Ni", "1a", 0, 0, 0], ["Pt", "1c", 0.5, 0.5, 0], ["Pt", "2e", 0, 0.5, 0.5], ["Pt", "2h", 0.5, 0.5, 0.3281], ["Pt", "4i", 0, 0.5, 0.1558], ["In", "2g", 0, 0, 0.3279]]}}, "notes_on_the_results": {"notes": ["The relaxed crystal is itself among the listed phases, one from Alexandria.", "In its magnetic order, a distortion strains the crystal by up to 0.7% and shifts atoms by up to 0.02 Å, which is averaged out in the structure that is given."]}, "run_times": {"relaxation_and_ground_state": ["The learned potential PET-OMat, first guess at the structure, which DFT may not use (12 atoms): 7 s on 4 vCPUs (Intel Xeon).", "Our DFT code, r²SCAN single point, 2 runs (12 atoms, spin-polarised): 38 s (50 k-points) and 79 s (256 k-points, light settings) on 4 vCPUs (AMD EPYC).", "Our DFT code, r²SCAN single point, 3 runs (spin-polarised): from 24 s (24 atoms, 128 k-points, light settings) to 55 s (12 atoms, 486 k-points) on 16 vCPUs (AMD EPYC), summing to 2.0 min.", "Our DFT code, r²SCAN relaxation (12 atoms, 196 k-points, spin-polarised, 5 steps): 71 s on 16 vCPUs (AMD EPYC).", "Our DFT code, r²SCAN single point (12 atoms, 256 k-points, light settings): 17 s on 4 vCPUs (AMD EPYC).", "Our DFT code, r²SCAN single point, 6 runs (24 atoms, spin-polarised): from 25 s (128 k-points, light settings) to 77 s (280 k-points) on 16 vCPUs (AMD EPYC), summing to 4.1 min.", "Our DFT code, r²SCAN relaxation, 2 runs (24 atoms, 112 k-points, spin-polarised, 5 steps): 56 to 59 s each on 16 vCPUs (AMD EPYC).", "Our DFT code, r²SCAN single point with band energies (24 atoms, 280 k-points, bands at 117 k-points, spin-polarised): 2.1 min on 16 vCPUs (AMD EPYC).", "Our DFT code, r²SCAN single point with density of states (24 atoms, 56 k-points, 448-point k-mesh for the density of states, spin-polarised): 59 s on 16 vCPUs (AMD EPYC).", "Our DFT code, r²SCAN+SOC single point with density of states (24 atoms, 56 k-points, 448-point k-mesh for the density of states): 3.7 min on 16 vCPUs (AMD EPYC).", "Together these used 4.4 vCPU-hours."]}}